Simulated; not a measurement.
{"formula": "LaPoCl", "space_group": "P4/nmm", "property": "relaxed structure and formation energy", "method": {"name": "r²SCAN+rVV10", "program": "our DFT code", "known_error": "On compounds with a large volume per atom in our tests, it missed measured formation enthalpies by 0.06 eV per atom and volumes by 1.7% on average."}, "notes": ["A learned potential took the relaxation's first steps, and DFT finished it. No distortion of lower symmetry was looked for, except any that an order of spins or orbitals brings, so the crystal may be unstable against one.", "The values with spin–orbit coupling rest on a further run, with no atom moved. All the others leave it out. In our tests on six compounds, our DFT code and VASP differed by 0.01 eV per atom on average in the coupling's effect on the formation energy.", "The hull is built from a list of measured and predicted phases of these elements, in the same method. Most of those were relaxed by a learned potential and then loosely by DFT, which in a few left the potential's cell as it was.", "Without spin–orbit coupling, which lowers free atoms of Tl, Pb, Bi and Po, the cohesive energy is too high.", "The density takes Po's mass number as 209.", "Nearly all the compounds of Po from which the hull is built are copies of like elements' compounds, so a missing competing phase is likelier than usual.", "Polonium has no stable isotope, so this crystal is radioactive.", "Its two gaps alone don't show whether spin–orbit coupling has inverted the bands.", "Without spin–orbit coupling, the gap in r²SCAN+rVV10 of a compound of Pb, Bi or Po can be far wider than the real one, as it is in PbTe and Bi₂Te₃.", "With spin–orbit coupling a gap in r²SCAN+rVV10 is usually too narrow, unless the bands are inverted, so it needn't be nearer the real one than the gap without."], "values": {"formation_energy_eV_per_atom": -2.188, "energy_above_hull_meV_per_atom": 0, "cohesive_energy_eV_per_atom": 4.85, "band_gap_eV": 0.77, "gap_is_direct": true, "least_direct_gap_eV": 0.77, "density_g_per_cm3": 7.17, "volume_Å3_per_atom": 29.61, "magnetic_order": "none", "formation_energy_with_spin_orbit_eV_per_atom": -2.125, "band_gap_with_spin_orbit_eV": 0.11, "least_direct_gap_with_spin_orbit_eV": 0.11, "dimensions_of_bonding": 3, "is_polar": false, "nearest_neighbours_Å": {"La–Cl": 3.03, "La–Po": 3.4}, "neighbours": {"La": "4 Cl at 3.03 Å and 5 Po (1 at 3.40 and 4 at 3.42 Å)", "Po": "5 La (1 at 3.40 and 4 at 3.42 Å)", "Cl": "4 La at 3.03 Å [ClLa₄ tetrahedron, angles 99 to 115°]"}, "shortest_distances_of_other_pairs_Å": {"Po–Po": 3.98}, "lowest_mixture_of_other_formulas": [{"formula": "La2Po3", "space_group": "Pnma", "share_of_atoms": 0.556, "formation_energy_eV_per_atom": -1.559, "structure_is_by_analogy": true}, {"formula": "LaCl3", "space_group": "P6_3/m", "share_of_atoms": 0.444, "formation_energy_eV_per_atom": -2.871, "structure_is_from": "the Materials Project"}], "energy_above_that_mixture_meV_per_atom": -46}, "structure": {"origin_choice": 2, "cell": {"a": 4.589, "c": 8.436}, "sites": [["La", "2c", 0.25, 0.25, 0.2337], ["Po", "2c", 0.25, 0.25, 0.6369], ["Cl", "2a", 0.75, 0.25, 0]], "relaxed_in": "r²SCAN+rVV10", "before_relaxation": {"source": "a guess, made by putting other elements into another crystal's structure, with its cell estimated from like compounds, by learned potentials and a fit to DFT's volumes", "space_group": "P4/nmm", "origin_choice": 2, "cell": {"a": 4.588, "c": 8.347}, "sites": [["La", "2c", 0.25, 0.25, 0.2358], ["Po", "2c", 0.25, 0.25, 0.6403], ["Cl", "2a", 0.75, 0.25, 0]]}}, "notes_on_the_results": {"notes": ["Through its 4 Cl, La shares edges with 4 La, and corners with 4 La (La–Cl–La 99°). That count leaves out Po.", "The formation energy is relative to double hcp La, simple cubic Po and Cl₂ molecules.", "Another structure of this formula, one built by analogy with a form of LaTeCl, in space group Pnma, lies 9 meV per atom above the crystal.", "The relaxed crystal is itself among the listed phases, one built by analogy with a form of LaTeCl.", "No moments survive from a start with parallel spins.", "The band gap is direct, at Γ."]}, "run_times": {"relaxation_and_ground_state": ["The learned potential PET-MAD, first guess at the structure, which DFT may not use (6 atoms): 11 s on 4 vCPUs (AMD EPYC).", "Our DFT code, r²SCAN+rVV10 single point, 4 runs (6 atoms): from 5 s (64 k-points) to 10 s (75 k-points, spin-polarised) on 4 vCPUs (AMD EPYC), summing to 30 s.", "Our DFT code, r²SCAN+rVV10 relaxation (6 atoms, 100 k-points, 8 steps): 25 s on 4 vCPUs (AMD EPYC).", "Our DFT code, r²SCAN+rVV10 single point with band energies, 2 runs (6 atoms, 128 k-points): 6 s (bands at 3 k-points) and 11 s (bands at 91 k-points) on 4 vCPUs (AMD EPYC).", "Our DFT code, r²SCAN+rVV10+SOC single point with band energies (6 atoms, 64 k-points, bands at 8 k-points): 35 s on 4 vCPUs (AMD EPYC).", "Our DFT code, r²SCAN+rVV10+SOC single point with band energies (6 atoms, 64 k-points, with a search for the band edges over many further k-points): 40 s on 16 vCPUs (AMD EPYC).", "Together these used 19 vCPU-minutes."]}}